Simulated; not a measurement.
{"formula": "Mn2SnF6", "space_group": "C2/m", "property": "altermagnetism and spin splitting", "method": {"name": "r²SCAN+U (U = 1.7 eV on Mn)", "program": "dft", "known_error": "Its classing of a given order agreed with a second analysis for all 137 antiferromagnets in our tests, so it is as sure as the calculated order and structure."}, "notes": ["These values belong to the calculated collinear order, which may well not be the real one, and another order would have others.", "The values leave out spin–orbit coupling.", "The remaining notes are on the crystal's structure and ground state.", "In our tests on five chlorides and bromides, the gap in r²SCAN with a U was up to 1.5 eV too narrow. We have tested no fluoride, whose gap may be several eV too narrow.", "r²SCAN+U can choose the wrong magnetic order, or give one to a crystal that really has none."], "values": {"is_altermagnet": false, "largest_spin_moment_within_a_sphere_μB": 4.21}, "structure": {"cell": {"a": 10.72, "b": 4.071, "c": 7.419, "beta": 118.6}, "sites": [["Mn", "4i", 0.1752, 0, 0.6052], ["Sn", "2a", 0, 0, 0], ["F", "4i", 0.0141, 0, 0.6881], ["F", "4i", 0.2821, 0, 0.4108], ["F", "4i", 0.352, 0, 0.8933]], "relaxed_in": "r²SCAN+U (U = 1.7 eV on Mn)", "starting_structure": "a calculated one from the Alexandria database"}, "ground_state": {"method": "r²SCAN+U", "program": "dft", "energy_above_hull_meV_per_atom": 75, "magnetic_order": "antiferromagnetic"}, "notes_on_the_results": {"notes": ["In the calculated order, spins are parallel out to 3.31 Å, and opposed in half of the Mn–Mn pairs at 3.40 Å and in all at 4.07 Å. The real crystal's pattern can be another.", "It isn't an altermagnet, since a translation takes one spin's atoms to the other's, which makes the two spins' bands the same at every k-point. None of the orders that were searched is one."]}}